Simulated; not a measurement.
{"formula": "In2TeS5", "space_group": "P1", "property": "infrared spectrum", "method": {"name": "r²SCAN+rVV10, from the harmonic vibrations at Γ and the Born charges, with the response to a field in r²SCAN", "program": "dft", "known_error": "In our tests of r²SCAN on 200 measured infrared and Raman lines of 41 crystals, half of the frequencies were within 1.6% and nine in ten within 7%, soft ones worst, but no intensity was compared with a measurement."}, "notes": ["By symmetry, the optical modes are 21A, seen in both Raman and infrared spectra.", "Only a few kinds of bond are examined in naming a mode's motion, so it may also stretch others.", "The lines are at their harmonic, transverse frequencies. Stability away from Γ wasn't calculated. Intensities are areas, averaged over directions and for a mole of the formula as it's written. A relative one has the largest as 100. Only the main shares of the kinetic energy are given.", "The values leave out spin–orbit coupling.", "The remaining notes are on the crystal's structure and ground state.", "The gap in r²SCAN+rVV10 is typically 20 to 30% too narrow, by our tests."], "caution": "Some of these results are doubtful; see the notes after them.", "structure": {"cell": {"a": 6.708, "b": 6.809, "c": 6.78, "alpha": 112.81, "beta": 98.18, "gamma": 120.93}, "sites": [["In", "1a", 0, 0, 0], ["In", "1a", 0.2799, 0.6276, 0.8817], ["Te", "1a", 0.0025, 0.5732, 0.2922], ["S", "1a", 0.2342, 0.4301, 0.4095], ["S", "1a", 0.239, 0.9212, 0.7754], ["S", "1a", 0.3258, 0.9517, 0.2963], ["S", "1a", 0.6328, 0.6148, 0.9713], ["S", "1a", 0.8805, 0.2384, 0.8499]], "relaxed_in": "r²SCAN+rVV10", "starting_structure": "a calculated one from the Alexandria database"}, "values": {"infrared_active_lines": 21, "strongest_line_cm-1": 280, "its_intensity_km_per_mol": 452, "total_intensity_km_per_mol": 3168, "highest_polar_longitudinal_frequency_cm-1": 380, "lines": [{"frequency_cm-1": 42, "symmetry": "A", "relative_intensity": 15, "raman_active": true, "kinetic_energy": "In 59%, S 38%"}, {"frequency_cm-1": 53, "symmetry": "A", "relative_intensity": 7, "raman_active": true, "kinetic_energy": "In 48%, Te 39%"}, {"frequency_cm-1": 71, "symmetry": "A", "relative_intensity": 0, "raman_active": true, "kinetic_energy": "S 45%, In 28%, Te 27%"}, {"frequency_cm-1": 87, "symmetry": "A", "relative_intensity": 10, "raman_active": true, "kinetic_energy": "In 59%, S 25%, Te 16%"}, {"frequency_cm-1": 98, "symmetry": "A", "relative_intensity": 32, "raman_active": true, "kinetic_energy": "S 64%, In 26%"}, {"frequency_cm-1": 111, "symmetry": "A", "relative_intensity": 23, "raman_active": true, "kinetic_energy": "S 46%, In 28%, Te 26%"}, {"frequency_cm-1": 121, "symmetry": "A", "relative_intensity": 25, "raman_active": true, "kinetic_energy": "In 47%, S 37%, Te 16%"}, {"frequency_cm-1": 124, "symmetry": "A", "relative_intensity": 2, "raman_active": true, "kinetic_energy": "In 51%, S 28%, Te 21%"}, {"frequency_cm-1": 170, "symmetry": "A", "relative_intensity": 93, "raman_active": true, "kinetic_energy": "S 87%"}, {"frequency_cm-1": 188, "symmetry": "A", "relative_intensity": 72, "raman_active": true, "kinetic_energy": "S 70%, Te 21%"}, {"frequency_cm-1": 202, "symmetry": "A", "relative_intensity": 20, "raman_active": true, "kinetic_energy": "S 88%", "motion": "stretches In–S"}, {"frequency_cm-1": 211, "symmetry": "A", "relative_intensity": 22, "raman_active": true, "kinetic_energy": "S 95%"}, {"frequency_cm-1": 243, "symmetry": "A", "relative_intensity": 73, "raman_active": true, "kinetic_energy": "S 82%", "motion": "stretches In–S"}, {"frequency_cm-1": 275, "symmetry": "A", "relative_intensity": 14, "raman_active": true, "kinetic_energy": "S 94%", "motion": "stretches In–S"}, {"frequency_cm-1": 280, "symmetry": "A", "relative_intensity": 100, "raman_active": true, "kinetic_energy": "S 77%, In 21%", "motion": "stretches In–S"}, {"frequency_cm-1": 288, "symmetry": "A", "relative_intensity": 57, "raman_active": true, "kinetic_energy": "S 87%", "motion": "stretches In–S"}, {"frequency_cm-1": 313, "symmetry": "A", "relative_intensity": 19, "raman_active": true, "kinetic_energy": "S 88%", "motion": "stretches In–S"}, {"frequency_cm-1": 326, "symmetry": "A", "relative_intensity": 28, "raman_active": true, "kinetic_energy": "S 86%", "motion": "stretches Te–S and In–S"}, {"frequency_cm-1": 334, "symmetry": "A", "relative_intensity": 11, "raman_active": true, "kinetic_energy": "S 84%", "motion": "stretches In–S"}, {"frequency_cm-1": 356, "symmetry": "A", "relative_intensity": 68, "raman_active": true, "kinetic_energy": "S 87%", "motion": "stretches In–S"}, {"frequency_cm-1": 374, "symmetry": "A", "relative_intensity": 9, "raman_active": true, "kinetic_energy": "S 85%", "motion": "stretches Te–S"}]}, "ground_state": {"method": "r²SCAN+rVV10", "program": "dft", "energy_above_hull_meV_per_atom": 114, "magnetic_order": "none"}, "notes_on_the_results": {"notes": ["The second strongest line, at 170 cm⁻¹, is 93% as strong as the strongest, so a small error could make them change places.", "The Born charges, as means over directions and each element's atoms, are 3.12 for In, 3.62 for Te and −1.97 for S. A line's dipole needn't follow from the mean Born charges, since their principal values run from 1.78 to 4.45 for In, from 1.54 to 5.90 for Te and from −4.04 to −0.66 for S."]}, "run_times": {"this_property": ["r²SCAN+rVV10 finite-difference Γ-point phonons with their ground state (8 atoms, 80 k-points): 3.5 min on 16 vCPUs (AMD EPYC).", "r²SCAN DFPT permittivity and Born charges with their ground state (8 atoms, 80 k-points, further k-points of its own for the field's response): 38 s on 16 vCPUs (AMD EPYC).", "Together these used 66 vCPU-minutes."]}}